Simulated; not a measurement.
{"formula": "CsPb", "space_group": "I4_1/acd", "property": "refractive index and optical absorption", "method": {"name": "r²SCAN by independent particles, moved to HSE06's gap, without excitons, local fields, phonons or spin–orbit coupling", "program": "dft", "known_error": "In our tests on 54 crystals with direct gaps over 1.2 eV, it missed the refractive index measured below the gap by 3% on average, while Abbe numbers were about a quarter too high, and absorption near the edge was often only half the measured."}, "notes": ["If p, d or f levels of Pb form a band edge, spin–orbit coupling mixes them, which can brighten a weak or forbidden transition, though not one that parity forbids, and can shrink the spread between polarisations."], "caution": "Some of these results are doubtful; see the notes after them.", "values": {"refractive_index_at_long_wavelengths": 3.3, "electronic_permittivity": 10.9, "refractive_index_at_589_nm": 3.85, "refractive_index_at_589_nm_by_polarisation": {"across c": 3.79, "along c": 3.95}, "birefringence_at_long_wavelengths": 0.018, "birefringence_at_589_nm": 0.154, "abbe_number": null, "onset_of_direct_absorption_at_1_per_μm_eV": 1.03, "onset_above_band_gap_eV": 0.17, "onset_of_direct_absorption_at_10_per_μm_eV": 1.45, "direct_absorption_at_589_nm_per_μm": 44, "efficiency_of_an_ideal_solar_cell_0.5_μm_thick_by_direct_absorption_percent": 25.1}, "structure": {"origin_choice": 2, "cell": {"a": 12.432, "c": 20.295}, "sites": [["Cs", "16e", 0.1412, 0, 0.25], ["Cs", "16f", 0.1194, 0.3694, 0.125], ["Pb", "32g", 0.0616, 0.1417, 0.4293]], "relaxed_in": "r²SCAN", "starting_structure": "a calculated one from the Open Quantum Materials Database"}, "ground_state": {"method": "r²SCAN", "program": "dft", "energy_above_hull_meV_per_atom": 0, "magnetic_order": "none"}, "notes_on_the_results": {"notes": ["Every transition is moved up by 0.14 eV, which makes the least direct gap 0.86 eV, as in HSE06. That is also its band gap.", "The transition across r²SCAN's least direct gap, at Γ, is weak: its Kane energy 2|p|²/m is 0.93 eV, as a mean over polarisations (0.00 across c and 2.8 along c). The first transition at that point whose mean Kane energy is 1 eV or more lies 0.53 eV higher.", "Some polarisation reaches 1 per μm at 0.89 eV, and at 1.21 eV all of them do, a spread of 0.32 eV. By axis, it is first reached at 1.21 eV across c and 0.89 eV along c.", "Up to 8 eV, the mean ε₂, smoothed by 0.1 eV, has a peak of 17 at 2.2 eV.", "Light of 589 nm lies above the direct gap, so the index there is the real part of a complex one, which we haven't tested and which can change fast with the wavelength. The mean index doesn't rise from 656 nm to 486, where it is 4.22 and 2.76, so it has no Abbe number.", "Sunlight (AM1.5G) offers 52.1 mA/cm² above the band gap of 0.86 eV, of which a film 500 nm thick on a mirror, with no reflection at its front, absorbs 47.4. With only the radiative loss of a perfect absorber with that gap, a film's efficiency would be 25.1%.", "Spin–orbit coupling, which is left out, narrows the least direct gap by 0.07 eV, and may move the onsets by as much.", "The onsets share the error of HSE06's gap. In our tests on 27 semiconductors to which it gave under 1 eV, HSE06 missed the measured gap by 0.2 eV on average.", "The remaining notes are on the crystal's structure and ground state.", "The ground state's band edges weren't searched for again with spin–orbit coupling, so its gap with that may be too wide.", "Spin–orbit coupling narrows the gap in r²SCAN little, if at all. In our tests on such compounds of Pb, Bi or Po, that gap was typically 20 to 30% narrower than HSE06's, which may itself be too wide."]}, "run_times": {"this_property": ["HSE06 single point with band energies (32 atoms, 4 k-points, bands at 3 k-points): 33 s on 32 vCPUs (AMD EPYC).", "r²SCAN single point with independent-particle optics (32 atoms, 3×3×3 k-mesh, 436 bands, k·p interpolation between the k-points): 85 s on 16 vCPUs (AMD EPYC).", "r²SCAN single point with independent-particle optics (32 atoms, 3×3×3 k-mesh, 1 k-point for the optics, 61 empty bands): 36 s on 16 vCPUs (AMD EPYC).", "Together these used 50 vCPU-minutes."]}}